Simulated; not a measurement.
{"formula": "ZnPdO3", "space_group": "R-3", "property": "orbital make-up of the electronic states", "method": {"name": "r²SCAN, with Löwdin's projections of the states", "program": "our DFT code", "known_error": "In our tests on 61 crystals, our DFT code and VASP agreed within 0.05 eV on a centre and 1 point on a share nine times in ten, but another choice of orbitals often changes a share by 10 to 60% of itself, and typically moves a centre by 0.1 eV, or by 0.3 for an early metal's d and 0.7 for a metal's p."}, "notes": ["Our DFT code projects the states on free atoms' orbitals, made orthogonal by Löwdin's method, and our own script averages over energy, so counts and shares are approximate.", "A shell's centre is the mean energy of the middle 80% of its filled states, over all its element's atoms, and its marks are the means around their 10% and 90% points. Its count includes its share of the bonds, so a formally empty shell has one too.", "What a shell has below the lowest energy that is counted, as in the 2s bands of N, O and F, is left out, so its count can be short.", "In our tests against measurement (in arXiv:1505.05245 and arXiv:2007.11150), r²SCAN put the d states of Zn and Cd 1.6 to 3.2 eV too high.", "Energies are from the valence-band top, and states are counted down to −12 eV, or −17 for Zn 3d. A shell may have gaps between its marks, so its centre is a mean and needn't be a level. Weight in a distant band can pull a mark far out, and the centre too.", "The shares of the highest filled and the lowest empty state are means over any states that are degenerate with them. Those within 0.3 eV can differ, since a flatter band nearby can outweigh that state.", "The rest of the states lies in shells that aren't named, such as most elements' outer s, or in no orbital, as between the atoms. Most metals' empty p shells aren't projected on, so their neighbours' counts and shares take in part of that weight.", "The remaining notes are on the crystal's structure and ground state.", "The gap of an oxide of Zn, Cd, In or tetravalent Sn in r²SCAN is often half the real one."], "values": {"filled_shells": {"Zn 3d": {"electrons_per_atom": 9.9, "centre_eV": -4.8, "lower_mark_eV": -6.1, "upper_mark_eV": -3.0}, "Pd 4d": {"electrons_per_atom": 7.9, "centre_eV": -3.77, "lower_mark_eV": -6.5, "upper_mark_eV": -0.8}, "O 2p": {"electrons_per_atom": 5.0, "centre_eV": -3.36, "lower_mark_eV": -6.5, "upper_mark_eV": -0.7}}, "shares_within_0.3_eV_of_the_valence_band_top_percent": {"O 2p": 65, "Pd 4d": 25, "Zn 3d": 8, "the rest": 3}, "shares_within_0.3_eV_of_the_conduction_band_bottom_percent": {"Pd 4d": 44, "O 2p": 43, "Zn 3d": 1, "the rest": 12}, "shares_of_the_highest_filled_state_percent": {"O 2p": 66, "Pd 4d": 24, "Zn 3d": 8, "the rest": 2}, "shares_of_the_lowest_empty_state_percent": {"Pd 4d": 44, "O 2p": 40, "Zn 3d": 1, "the rest": 15}}, "structure": {"cell": {"a": 5.153, "c": 13.815}, "sites": [["Zn", "6c", 0, 0, 0.1328], ["Pd", "6c", 0, 0, 0.3409], ["O", "18f", 0.0143, 0.3118, 0.2519]], "relaxed_in": "r²SCAN", "starting_structure": "a calculated one from the Open Quantum Materials Database"}, "ground_state": {"method": "r²SCAN", "program": "our DFT code", "energy_above_hull_meV_per_atom": 27, "magnetic_order": "none"}, "run_times": {"this_property": ["Our DFT code, r²SCAN single point with density of states (10 atoms, 6×6×6 k-mesh, 13×13×13 k-mesh for the density of states): 11 s on 16 vCPUs (AMD EPYC)."]}}